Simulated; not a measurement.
{"formula": "Gd2CuO4", "space_group": "I4/mmm", "property": "a calculation that gave no result", "of": {"calculation": "the spins' linear response", "settings": {"transition": "Néel", "functional": "r2SCAN"}}, "method": {"name": "the spins' linear response, for the crystal as relaxed in r²SCAN", "program": "dft"}, "notes": ["The remaining notes are on the crystal's structure and ground state.", "A real form can lie above another if it is made at high pressure or temperature. DFT can also misrank two forms, as r²SCAN puts rutile above anatase, and hcp Co above bcc.", "Without a U, r²SCAN can turn an insulating oxide or halide with moments into a metal.", "r²SCAN can choose the wrong magnetic order in a metal."], "caution": "The crystal's structure or ground state is in some doubt; see the notes after the results.", "structure": {"cell": {"a": 3.878, "c": 11.874}, "sites": [["Gd", "4e", 0, 0, 0.3499], ["Cu", "2a", 0, 0, 0], ["O", "4c", 0, 0.5, 0], ["O", "4d", 0, 0.5, 0.25]], "relaxed_in": "r²SCAN", "starting_structure": "a calculated one from the Materials Project"}, "ground_state": {"method": "r²SCAN", "program": "dft", "energy_above_hull_meV_per_atom": 9, "magnetic_order": "antiferromagnetic"}, "notes_on_the_results": {"notes": ["The calculation in r²SCAN gave no ordering temperature. The response couldn't be completed, as happens where a moment dies on the finer mesh or the state is unstable, so there are no values.", "The remaining notes are on the crystal's structure and ground state.", "Another structure of this formula, one from the Materials Project in space group Cmce, lies 9 meV per atom below the crystal."]}, "run_times": {"this_calculation": ["r²SCAN single point (7 atoms, 147 k-points, spin-polarised, light settings): 27 s on 4 vCPUs (AMD EPYC).", "r²SCAN single point with exchange couplings, stopped by an error (7 atoms, 1,125 k-points, spin-polarised): 2.5 min on 16 vCPUs (Intel Xeon).", "Together these used 41 vCPU-minutes."]}}